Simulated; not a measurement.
{"formula": "Mg2InVO6", "space_group": "R3", "property": "infrared spectrum", "method": {"name": "r²SCAN, from the harmonic vibrations at Γ and the Born charges", "program": "dft", "known_error": "In our tests of r²SCAN on 200 measured infrared and Raman lines of 41 crystals, half of the frequencies were within 1.6% and nine in ten within 7%, soft ones worst, but no intensity was compared with a measurement."}, "notes": ["By symmetry, the optical modes are 9A + 9E, seen in both Raman and infrared spectra.", "Only a few kinds of bond are examined in naming a mode's motion, so it may also stretch others.", "The lines are at their harmonic, transverse frequencies. Stability away from Γ wasn't calculated. Intensities are areas, averaged over directions and for a mole of the formula as it's written. A relative one has the largest as 100. Brackets give the direction of the field that is absorbed. Only the main shares of the kinetic energy are given.", "The remaining notes are on the crystal's structure and ground state.", "In our tests on thirteen oxides of pentavalent V, the gap in r²SCAN was from 13% narrower than the measured one to 30% wider, and more often wider."], "structure": {"cell": {"a": 5.16, "c": 13.819}, "sites": [["Mg", "3a", 0, 0, 0], ["Mg", "3a", 0, 0, 0.4955], ["In", "3a", 0, 0, 0.7158], ["V", "3a", 0, 0, 0.2069], ["O", "9b", 0.0104, 0.3711, 0.9304], ["O", "9b", 0.0117, 0.7209, 0.1054]], "relaxed_in": "r²SCAN", "starting_structure": "a calculated one from the Alexandria database"}, "values": {"infrared_active_lines": 18, "strongest_line_cm-1": 474, "its_intensity_km_per_mol": 2400, "total_intensity_km_per_mol": 10684, "highest_polar_longitudinal_frequency_cm-1": 772, "lines": [{"frequency_cm-1": 147, "symmetry": "A (∥ c)", "relative_intensity": 14, "raman_active": true, "kinetic_energy": "In 56%, O 31%"}, {"frequency_cm-1": 194, "symmetry": "E (⊥ c)", "relative_intensity": 19, "raman_active": true, "kinetic_energy": "In 45%, O 39%"}, {"frequency_cm-1": 261, "symmetry": "E (⊥ c)", "relative_intensity": 39, "raman_active": true, "kinetic_energy": "O 65%, V 25%"}, {"frequency_cm-1": 265, "symmetry": "A (∥ c)", "relative_intensity": 8, "raman_active": true, "kinetic_energy": "Mg 71%, V 22%"}, {"frequency_cm-1": 286, "symmetry": "E (⊥ c)", "relative_intensity": 0, "raman_active": true, "kinetic_energy": "Mg 48%, O 36%"}, {"frequency_cm-1": 308, "symmetry": "E (⊥ c)", "relative_intensity": 9, "raman_active": true, "kinetic_energy": "O 65%, Mg 31%"}, {"frequency_cm-1": 313, "symmetry": "A (∥ c)", "relative_intensity": 35, "raman_active": true, "kinetic_energy": "O 53%, Mg 45%"}, {"frequency_cm-1": 346, "symmetry": "E (⊥ c)", "relative_intensity": 23, "raman_active": true, "kinetic_energy": "O 51%, Mg 46%"}, {"frequency_cm-1": 365, "symmetry": "A (∥ c)", "relative_intensity": 16, "raman_active": true, "kinetic_energy": "O 80%, Mg 20%"}, {"frequency_cm-1": 417, "symmetry": "A (∥ c)", "relative_intensity": 5, "raman_active": true, "kinetic_energy": "V 47%, Mg 27%, O 23%"}, {"frequency_cm-1": 432, "symmetry": "E (⊥ c)", "relative_intensity": 38, "raman_active": true, "kinetic_energy": "O 71%, Mg 22%"}, {"frequency_cm-1": 438, "symmetry": "A (∥ c)", "relative_intensity": 0, "raman_active": true, "kinetic_energy": "O 96%"}, {"frequency_cm-1": 474, "symmetry": "E (⊥ c)", "relative_intensity": 100, "raman_active": true, "kinetic_energy": "O 78%, Mg 20%"}, {"frequency_cm-1": 570, "symmetry": "A (∥ c)", "relative_intensity": 41, "raman_active": true, "kinetic_energy": "O 89%"}, {"frequency_cm-1": 575, "symmetry": "E (⊥ c)", "relative_intensity": 78, "raman_active": true, "kinetic_energy": "O 70%, V 25%", "motion": "stretches V–O"}, {"frequency_cm-1": 591, "symmetry": "A (∥ c)", "relative_intensity": 4, "raman_active": true, "kinetic_energy": "O 96%"}, {"frequency_cm-1": 639, "symmetry": "E (⊥ c)", "relative_intensity": 11, "raman_active": true, "kinetic_energy": "O 93%"}, {"frequency_cm-1": 742, "symmetry": "A (∥ c)", "relative_intensity": 5, "raman_active": true, "kinetic_energy": "O 98%", "motion": "stretches V–O"}]}, "ground_state": {"method": "r²SCAN", "program": "dft", "energy_above_hull_meV_per_atom": 102, "magnetic_order": "none"}, "notes_on_the_results": {"notes": ["The Born charges, as means over directions and each element's atoms, are 2.14 for Mg, 3.83 for In, 5.71 for V and −2.30 for O. A line's dipole needn't follow from the mean Born charges, since their principal values run from 1.40 to 2.55 for Mg and from −4.28 to −1.33 for O."]}, "run_times": {"this_property": ["r²SCAN DFPT Γ-point phonons, permittivity and Born charges with their ground state (10 atoms, 162 k-points, further k-points of its own for the field's response): 28 s on 16 vCPUs (Intel Xeon)."]}}